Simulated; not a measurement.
{"formula": "TlSbTe2", "space_group": "R-3m", "property": "infrared spectrum", "method": {"name": "r²SCAN+rVV10, from the harmonic vibrations at Γ and the Born charges, with the response to a field in r²SCAN", "program": "dft", "known_error": "In our tests of r²SCAN on 200 measured infrared and Raman lines of 41 crystals, half of the frequencies were within 1.6% and nine in ten within 7%, soft ones worst, but no intensity was compared with a measurement."}, "notes": ["By symmetry, the optical modes are A1g + Eg, seen in Raman spectra alone; and 2A2u + 2Eu, seen in infrared spectra alone.", "Only a few kinds of bond are examined in naming a mode's motion, so it may also stretch others.", "The lines are at their harmonic, transverse frequencies. Stability away from Γ wasn't calculated. Intensities are areas, averaged over directions and for a mole of the formula as it's written. A relative one has the largest as 100, and is null where symmetry forbids the line. Brackets give the direction of the field that is absorbed. Only the main shares of the kinetic energy are given.", "The remaining notes are on the crystal's structure and ground state.", "The ground state's two gaps alone don't show whether spin–orbit coupling has inverted the bands.", "Without spin–orbit coupling, a narrow gap in r²SCAN+rVV10 of a compound of Sb, Te, Hg or Tl can be too wide as well as too narrow.", "With spin–orbit coupling a gap in r²SCAN+rVV10 is usually too narrow, unless the bands are inverted, so it needn't be nearer the real one than the gap without."], "caution": "Some of these results are doubtful; see the notes after them.", "values": {"infrared_active_lines": 4, "strongest_line_cm-1": null}, "structure": {"cell": {"a": 4.438, "c": 23.419}, "sites": [["Tl", "3a", 0, 0, 0], ["Sb", "3b", 0, 0, 0.5], ["Te", "6c", 0, 0, 0.2402]], "relaxed_in": "r²SCAN+rVV10", "starting_structure": "a measured one from the Crystallography Open Database"}, "ground_state": {"method": "r²SCAN+rVV10", "program": "dft", "energy_above_hull_meV_per_atom": 0, "magnetic_order": "none"}, "notes_on_the_results": {"notes": ["In r²SCAN+rVV10 the least direct gap is only 0.20 eV, under our limit of 0.3 eV, below which the response to a field may not be converged. So the spectrum's numbers are only as calculated, and none but the number of lines counts as a value.", "The Born charges, as means over directions and each element's atoms, are 3.20 for Tl, 7.68 for Sb and −5.44 for Te. A line's dipole needn't follow from the mean Born charges, since their principal values run from 2.30 to 4.99 for Tl and from 3.96 to 9.54 for Sb.", "The highest longitudinal wave lies at 148 cm⁻¹.", "Spin–orbit coupling more than halves the gap in r²SCAN+rVV10, so these values, which leave it out, may be far off.", "The remaining notes are on the crystal's structure and ground state.", "Learned potentials relaxed some other structures of this formula and put them higher, and DFT didn't calculate them, so one may still be lower."]}, "run_times": {"this_property": ["r²SCAN+rVV10 finite-difference Γ-point phonons with their ground state (4 atoms, 338 k-points): 18 s on 16 vCPUs (AMD EPYC).", "r²SCAN DFPT permittivity and Born charges with their ground state (4 atoms, 338 k-points, further k-points of its own for the field's response): 37 s on 16 vCPUs (AMD EPYC).", "Together these used 15 vCPU-minutes."]}}